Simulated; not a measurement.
{"subject": "4H-SiC with S on 2.78% of the Si sites (1.3×10²¹ cm⁻³)", "series": ["Dopants on 2.78% of the Si sites of 4H-SiC (1.3×10²¹ cm⁻³)", "S on Si in 4H-SiC"], "host": {"name": "4H-SiC", "space_group": "P6_3mc", "conventional_vectors_ang": {"a": [1.539, -2.665, 0.0], "b": [-3.078, 0.0, 0.0], "c": [0.0, 0.0, -10.077]}, "about": "Its lattice was relaxed beforehand in our DFT code, with r²SCAN.", "conduction_edge_at": "M", "valence_edge_at": "Γ"}, "cell": {"about": "One neutral dopant in a periodic cell with the undoped lattice, so the dopants form an ordered array, all of them substitutional, with no pairs, clusters or compensating defects. It doesn't show whether so much can be dissolved, or how much of it would be active in a real sample. In particular, one neutral dopant can't form a negative DX centre by taking another's electron.", "formula": "Si35C36S", "nearest_dopants_apart_ang": 9.2, "vectors_ang": [[9.233, 0.0, 0.0], [-4.617, 7.996, 0.0], [0.0, 0.0, 10.077]]}, "structure": {"method": "r²SCAN in VASP 6.6.1 (our patched build), on a k-mesh of 3×3×3, through Γ, with our own optimiser. PBEsol first relaxed 12 starts with no symmetry in a cell of 72 atoms: the dopant on each of the 2 distinct sites, and on the best one or two, with its neighbours moved out or in, with a bond broken in either of two ways, and shaken. r²SCAN then relaxed the lowest few there, each with the symmetry that it nearly had, and the best once more with no symmetry and a bond stretched. A form with less symmetry is taken only if it's lower by about 0.03 eV. In r²SCAN, a dopant whose valence differs from the replaced atom's began with a moment, and unless one is given lost it, or was lower without it. A hybrid's own relaxation, which wasn't run, might trap a carrier that this leaves free.", "known_error": "The search can miss a lower form for a dopant with two or more spare electrons. ", "site": "Si 2b, beside 4 C (hexagonal)", "point_group": "m", "keeps_the_site's_symmetry": false, "dopant's_move_ang": 0.6, "bonds_ang": ["C 1.791", "C 1.808", "C 1.808", "C 2.587"], "the_replaced_atom's_bonds_ang": ["C 1.886", "C 1.886", "C 1.886", "C 1.895"], "atoms_near_the_dopant_ang": ["S 0.000 0.000 0.000", "C 0.446 0.258 1.716", "C -1.094 1.177 -0.829", "C 0.472 -1.536 -0.829", "C 2.113 1.220 -0.861", "Si -2.619 0.261 -0.183", "Si -1.084 -2.399 -0.183", "Si -1.103 1.178 2.356", "Si 0.469 -1.544 2.356", "C -2.603 -1.503 -0.832", "C -2.608 0.280 1.707", "C -1.062 -2.399 1.707", "Si -1.026 2.969 -0.183", "Si 2.058 -2.373 -0.183", "Si -1.021 1.176 -2.736", "Si 0.508 -1.473 -2.736", "Si 2.043 1.180 2.278", "C -1.046 -0.604 -3.331", "C -1.050 2.942 1.707", "C 2.023 -2.381 1.707", "Si 3.540 0.311 -0.220", "Si 2.039 2.911 -0.220", "Si 2.048 1.183 -2.672", "Si -2.597 -1.499 2.329", "C 0.497 3.836 -0.824", "C 3.571 -1.488 -0.824", "C 3.566 0.277 1.688", "C 2.023 2.950 1.688", "C 2.038 -0.592 -3.344", "C 0.506 2.061 -3.344", "Si -2.594 -1.498 -2.712"], "other_forms": [{"energy_over_it_eV": 0.02, "site": "Si 2a, beside 4 C (quasi-cubic)", "point_group": "m", "keeps_the_site's_symmetry": false, "dopant's_move_ang": 0.21, "bonds_ang": ["C 1.805", "C 1.812", "C 1.812", "C 2.517"]}, {"energy_over_it_eV": 0.05, "site": "Si 2b, beside 4 C (hexagonal)", "point_group": "3m", "keeps_the_site's_symmetry": true, "dopant's_move_ang": 0.6, "bonds_ang": ["C 1.814", "C 1.814", "C 1.814", "C 2.594"]}, {"energy_over_it_eV": 0.51, "site": "Si 2a, beside 4 C (quasi-cubic)", "point_group": "3m", "keeps_the_site's_symmetry": true, "dopant's_move_ang": 0.01, "bonds_ang": ["C 1.882", "C 2.014", "C 2.014", "C 2.014"]}], "notes": ["Another site or form lies close, and the other methods might prefer it."]}, "lattice_strain": {"method": "r²SCAN in VASP 6.6.1 (our patched build): the doped cell's stress, less the undoped cell's and corrected for the plane waves' cutoff and the forces left on its atoms, over the host's stiffness. This is the strain that would free the cell, to first order, averaged over the dopant's orientations. It includes the free carriers' own effect. The bands below are at the undoped lattice, and the gap's further change is the undoped host's under this strain, in r²SCAN.", "known_error": "Against measured lattices, for 17 dopants in Si, Ge, diamond, GaAs, GaSb and two oxides, the median error in the strain over the dopants' density was 0.25 Å³, or 9%, with every sign right, which passed our check. In those oxides, Nb's in SrTiO₃ was 1% too large, and Sn's in In₂O₃ 37% too small. It has no layered host.", "mean_linear_strain_percent": 0.112, "by_axis_percent": {"across c": 0.176, "along c": -0.016}, "linear_strain_over_the_dopants'_density_ang3": 0.83, "gap's_further_change_eV": 0.01}, "bands": {"method": "Each method is a self-consistent run in VASP 6.6.1 (our patched build) on the structure above, with a Gaussian smearing of 0.08 eV and no spin–orbit coupling. Our own script unfolds its orbitals by projecting them on the host's Bloch states. A doped cell's band edge is where most of the weight of the host's edge state has gone, so the dopant's own states may lie in the gap beyond it. Where the dopant splits degenerate states, an edge or valley is the mean of those that fold onto one k-point of the cell. Changes are from the same cell with no dopant, and an edge's own shift is against the mean potential at the cores of the host's atoms beyond the dopant's neighbours. A share on an atom is that of the weight within all the atoms' spheres. Carriers count as free where over half of their orbital (or 35%, if that gives a whole number of them) lies on the host's few states nearest the edge, or nearly all on its nearest dozen, and the edge itself holds some. Two filled orbitals that share one such state evenly count as one. The plane waves reach 430 eV, with the PAW files C_GW, S_GW and Si_GW. The array folds host states near the conduction edge onto each other, and the dopant's self-consistent potential mixes them. The scattering potential is the root-mean-square matrix element between those that first become nearly level, about 0.40 eV from the edge and 0.79 Å⁻¹ apart, times the cell's volume. Where a second band is nearly level at the same wavevector, the mean includes the element with it too, which may be zero by symmetry. In the Born approximation the rate of scattering between them goes as its square. It isn't a mobility, and says nothing of scattering between other states. It's left out where the dopant mixes them strongly with further levels. Levels are from the doped cell's valence edge, and their ranges are over the k-points that were run. The dopant's own are the states with over a quarter of their weight on it, within the energies that were looked at. For these levels, an edge that isn't well defined is taken as the undoped cell's, aligned by the potential at the cores, or, in a cell with no free carriers or partly filled band, as its lowest empty level, if that is higher.", "known_error": "Which of a dopant's carriers are bound, and its own levels, weren't checked against measurements, and one dopant in a cell can't be a mixture of charge states. Mo on 6.25% of In₂O₃'s In sites has no free electrons here in HSE06, though measured Mo-doped films have 2 to 5×10²⁰ cm⁻³. In our tests on F in ZnO and Al in Si, a cutoff of 620 eV with finer grids moved the meta-GGAs' change of gap, Fermi level and mass by at most 1%. For Al in 54 atoms of Si, a finer k-mesh moved HSE06's by 3%, 1% and under 1%. The array's shape matters. For 147 dopants in two shapes of cell, scaled to one concentration, r²SCAN's change of gap differed by a median of 0.012 eV (28% of it), and for one in ten by over 0.04 eV, or more than its own size. ", "HSE06, a screened hybrid": {"k_mesh": "2×2×2, shifted off Γ", "spin": "It was run without spin.", "outcome": "It gives no free carriers.", "undoped_gap_eV": 3.137, "gap_change_eV": -0.024, "conduction_edge": {"shift_eV": 0.012, "weight_kept_percent": 72, "on_the_dopant_percent": 8.0, "split_between": [{"shift_eV": -1.719, "weight_percent": 9}, {"shift_eV": -0.004, "weight_percent": 51}, {"shift_eV": 0.05, "weight_percent": 21}, {"shift_eV": 0.612, "weight_percent": 13}]}, "valence_edge": {"shift_eV": 0.036, "weight_kept_percent": 83, "on_the_dopant_percent": 5.2, "split_between": [{"shift_eV": -0.425, "weight_percent": 9}, {"shift_eV": -0.04, "weight_percent": 48}, {"shift_eV": 0.163, "weight_percent": 32}]}, "gap_between_the_cell's_filled_and_empty_bands_at_the_k_points_run_eV": 1.522, "conduction_band_at_the_level_that_one_electron_for_each_dopant_would_reach": {"slope_over_the_undoped_band's": 0.98, "at_each_pair_of_k_points": [0.99, 0.98, 0.97], "with_only_the_seven_nearest_put_down_to_the_array": 0.97, "with_the_array's_own_slowing": 0.96, "weight_kept_percent": 74, "on_the_dopant_percent": 3.7, "mostly_in_its_shell": "d", "on_the_replaced_atom_when_undoped_percent": 1.9}, "impurity_bands_in_the_gap": [{"range_at_its_few_k_points_eV": [1.02, 1.43], "on_the_dopant_percent": 23, "on_its_neighbours_percent": 41, "can_hold_electrons": 2}], "energies_looked_at_eV": [-1.2, 6.2], "notes": ["The cell's own gap is narrower than that between these edges, since other states lie between them.", "Its k-mesh is too coarse to give a wide band's mean level or filling, and may part one such band into several entries."]}, "r²SCAN, a meta-GGA": {"k_mesh": "6×6×6, shifted off Γ", "spin": "It was run without spin.", "outcome": "It gives no free carriers.", "undoped_gap_eV": 2.605, "conduction_edge": {"note": "It isn't well defined, since the dopant spreads its weight over levels that lie well apart.", "split_between": [{"shift_eV": -1.306, "weight_percent": 12}, {"shift_eV": 0.004, "weight_percent": 64}, {"shift_eV": 0.537, "weight_percent": 18}]}, "valence_edge": {"shift_eV": 0.042, "weight_kept_percent": 82, "on_the_dopant_percent": 5.3, "split_between": [{"shift_eV": -0.394, "weight_percent": 10}, {"shift_eV": -0.039, "weight_percent": 48}, {"shift_eV": 0.185, "weight_percent": 31}]}, "gap_between_the_cell's_filled_and_empty_bands_at_the_k_points_run_eV": 0.862, "impurity_bands_in_the_gap": [{"mean_eV": 1.18, "range_eV": [0.92, 1.36], "filled_percent": 100, "on_the_dopant_percent": 24, "on_its_neighbours_percent": 40, "can_hold_electrons": 2}], "dopant's_own_levels": [{"shell": "s", "lies": "in the conduction band", "mean_eV": 2.66, "range_eV": [2.22, 2.93], "filled_percent": 0, "on_the_dopant_percent": 29}], "energies_looked_at_eV": [-1.2, 5.5]}, "TASK, a meta-GGA made for band gaps": {"k_mesh": "6×6×6, shifted off Γ", "spin": "It was run without spin.", "outcome": "It gives no free carriers.", "undoped_gap_eV": 2.955, "conduction_edge": {"note": "It isn't well defined, since the dopant spreads its weight over levels that lie well apart.", "split_between": [{"shift_eV": -1.568, "weight_percent": 10}, {"shift_eV": -0.038, "weight_percent": 29}, {"shift_eV": 0.034, "weight_percent": 38}, {"shift_eV": 0.582, "weight_percent": 17}]}, "valence_edge": {"shift_eV": 0.054, "weight_kept_percent": 82, "on_the_dopant_percent": 5.2, "split_between": [{"shift_eV": -0.41, "weight_percent": 10}, {"shift_eV": -0.037, "weight_percent": 48}, {"shift_eV": 0.215, "weight_percent": 31}]}, "gap_between_the_cell's_filled_and_empty_bands_at_the_k_points_run_eV": 1.086, "impurity_bands_in_the_gap": [{"mean_eV": 1.24, "range_eV": [0.96, 1.42], "filled_percent": 100, "on_the_dopant_percent": 25, "on_its_neighbours_percent": 39, "can_hold_electrons": 2}], "dopant's_own_levels": [{"shell": "s", "lies": "in the conduction band", "mean_eV": 2.98, "range_eV": [2.51, 3.25], "filled_percent": 0, "on_the_dopant_percent": 30}], "energies_looked_at_eV": [-1.1, 6.1]}, "LAK, a meta-GGA made for gaps and bonding": {"k_mesh": "6×6×6, shifted off Γ", "spin": "It was run without spin.", "outcome": "It gives no free carriers.", "undoped_gap_eV": 3.008, "gap_change_eV": 0.092, "conduction_edge": {"shift_eV": 0.141, "weight_kept_percent": 72, "on_the_dopant_percent": 4.7, "split_between": [{"shift_eV": -1.587, "weight_percent": 9}, {"shift_eV": -0.101, "weight_percent": 13}, {"shift_eV": -0.002, "weight_percent": 51}, {"shift_eV": 0.499, "weight_percent": 21}]}, "valence_edge": {"shift_eV": 0.049, "weight_kept_percent": 81, "on_the_dopant_percent": 5.6, "split_between": [{"shift_eV": -0.394, "weight_percent": 11}, {"shift_eV": -0.037, "weight_percent": 48}, {"shift_eV": 0.202, "weight_percent": 30}]}, "gap_between_the_cell's_filled_and_empty_bands_at_the_k_points_run_eV": 1.073, "conduction_band_at_the_level_that_one_electron_for_each_dopant_would_reach": {"slope_over_the_undoped_band's": 0.98, "at_each_pair_of_k_points": [0.99, 0.98, 0.97], "with_only_the_seven_nearest_put_down_to_the_array": 0.97, "with_the_array's_own_slowing": 0.97, "weight_kept_percent": 75, "on_the_dopant_percent": 3.7, "mostly_in_its_shell": "d", "on_the_replaced_atom_when_undoped_percent": 1.9}, "scattering_potential_for_electrons_eV_ang3": 43.0, "impurity_bands_in_the_gap": [{"mean_eV": 1.28, "range_eV": [1.03, 1.45], "filled_percent": 100, "on_the_dopant_percent": 24, "on_its_neighbours_percent": 41, "can_hold_electrons": 2}, {"mean_eV": 2.96, "range_eV": [2.53, 3.2], "filled_percent": 0, "on_the_dopant_percent": 28, "on_its_neighbours_percent": 34, "can_hold_electrons": 2}], "dopant's_own_levels": [{"shell": "s", "lies": "in the gap", "mean_eV": 2.95, "range_eV": [2.53, 3.21], "filled_percent": 0, "on_the_dopant_percent": 30}], "energies_looked_at_eV": [-1.3, 5.8], "notes": ["The cell's own gap is narrower than that between these edges, since other states lie between them."]}, "agreement": "The methods agree on the number of free carriers. At the undoped lattice the gap narrows in HSE06, and widens in LAK."}, "repeat_in_a_second_code": {"method": "This case was drawn to be run in PBEsol in both VASP and Quantum ESPRESSO 7.5 (PseudoDojo's norm-conserving potentials, at 90 Ry), on the same structure and k-points. That tests the programs and potentials, and not the functional or our unfolding, since both take VASP's weights. Nor are these strains predictions, as the atoms aren't at rest in PBEsol.", "conduction_band's_slope_over_the_undoped_one's": {"VASP": 0.973, "Quantum ESPRESSO": 0.956, "difference_percent": -2}, "linear_strain_over_the_dopants'_density_ang3": {"VASP": 0.71, "Quantum ESPRESSO": 0.71, "difference_percent": 0}}, "run_times": ["PBEsol bands of the doped cell in Quantum ESPRESSO (72 atoms): 839 s on 32 vCPUs (AMD EPYC).", "PBEsol bands of the undoped cell in Quantum ESPRESSO (72 atoms): 506 s on 32 vCPUs (Intel Xeon)."]}